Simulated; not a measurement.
{"formula": "SrHfAs2", "space_group": "R3m", "property": "plasma frequency and Fermi velocity", "method": {"name": "r²SCAN+rVV10", "program": "The DFT code and BoltzTraP2 26.3.1", "known_error": "In our tests on 28 metals, its plasma frequencies missed the measured ones by 13% in the median and were mostly too high, most of all in the magnets Fe and FeSn, at 1.7 and 2.6 times the measured."}, "notes": ["BoltzTraP2 interpolated the bands from 264 irreducible k-points. The sums over the Fermi surface are at 300 K, without spin–orbit coupling. The plasma frequency is Drude's, unscreened. All electrons are taken to have one mean free path λ, which isn't calculated. Correlations that make electrons heavier are left out."], "structure": {"cell": {"a": 3.972, "c": 21.625}, "sites": [["Sr", "3a", 0, 0, 0], ["Hf", "3a", 0, 0, 0.1707], ["As", "3a", 0, 0, 0.5723], ["As", "3a", 0, 0, 0.7665]], "relaxed_in": "r²SCAN+rVV10", "starting_structure": "a calculated one from the Alexandria database"}, "values": {"plasma_frequency_eV": 1.66, "rms_fermi_velocity_1e5_m_per_s": 4.52, "resistivity_times_mean_free_path_1e-16_ohm_m2": 87.2, "lowest_plasma_frequency_eV": 1.0, "highest_plasma_frequency_eV": 1.9, "resistivity_times_mean_free_path_along_best_axis_1e-16_ohm_m2": 69.1, "resistivity_times_mean_free_path_along_worst_axis_1e-16_ohm_m2": 183}, "ground_state": {"method": "r²SCAN+rVV10", "program": "dft", "energy_above_hull_meV_per_atom": 75, "magnetic_order": "none"}, "notes_on_the_results": {"notes": ["The plasma frequency is 1.90 eV in the ab plane and 1.00 along c, with a root mean square of 1.66. On their own k-mesh, these sums have 0.13 states per eV and atom at the Fermi level.", "The resistivity times λ is 69.1 × 10⁻¹⁶ Ω m² in the ab plane and 183 along c, with a harmonic mean of 87.2.", "The remaining notes are on the crystal's structure and ground state.", "The crystal lies 75 meV per atom above another structure of this formula, one from Alexandria in space group R-3m."]}, "run_times": {"this_property": ["r²SCAN+rVV10 single point with band energies, 3 runs (4 atoms, 500 k-points): from 14 s (bands at 98 k-points) to 23 s (bands at 320 k-points) on 4 vCPUs (Intel Xeon), summing to 55 s.", "BoltzTraP2, band interpolation and Boltzmann transport, 2 runs (4 atoms, 4 bands): 4 s (98 irreducible k-points) and 4 s (264 irreducible k-points) on 4 vCPUs (AMD EPYC).", "Together these used 4.2 vCPU-minutes."]}}